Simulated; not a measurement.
{"formula": "MnSiN2", "space_group": "Pna2_1", "property": "relaxed structure and formation energy", "method": {"name": "r²SCAN", "program": "dft", "known_error": "On compounds other than oxides and halides in our tests, it missed measured formation enthalpies by 0.06 eV per atom and volumes by 1.6% on average. Its competing phases and elements may have used any of our builds. Put on one zero, their energies agreed within 0.13 meV per atom in nine of ten, but about one magnetic run in fifty ended in another state."}, "notes": ["A learned potential took the relaxation's first steps, and DFT finished it. No distortion of lower symmetry was looked for, except any that an order of spins or orbitals brings, so the crystal may be unstable against one.", "The hull is built from a list of measured and predicted phases of these elements, in the same method. Most of those were relaxed by a learned potential and then loosely by DFT, which in a few left the potential's cell as it was.", "In our tests the cohesive energies of 22 transition metals missed by 0.4 eV per atom on average, and a compound carries its elements' errors in proportion.", "A label such as N1 counts that element's sites, in the structure's order.", "A real form can lie above another if it is made at high pressure or temperature. DFT can also misrank two forms, as r²SCAN puts rutile above anatase, and hcp Co above bcc.", "r²SCAN can choose the wrong magnetic order, or give one to a crystal that really has none."], "caution": "Some of these results are doubtful; see the notes after them.", "structure": {"cell": {"a": 5.234, "b": 6.446, "c": 5.074}, "sites": [["Mn", "4a", 0.077, 0.1252, 0], ["Si", "4a", 0.0692, 0.6249, 0.0028], ["N", "4a", 0.0511, 0.5926, 0.3441], ["N", "4a", 0.1112, 0.1579, 0.413]], "relaxed_in": "r²SCAN", "before_relaxation": {"source": "a measured one from the Crystallography Open Database", "space_group": "Pna2_1", "cell": {"a": 5.271, "b": 6.521, "c": 5.071}, "sites": [["Mn", "4a", 0.077, 0.124, 0], ["Si", "4a", 0.067, 0.626, 0.006], ["N", "4a", 0.0478, 0.5906, 0.348], ["N", "4a", 0.1133, 0.1593, 0.42]]}}, "values": {"formation_energy_eV_per_atom": -1.04, "energy_above_hull_meV_per_atom": 7, "cohesive_energy_eV_per_atom": 5.41, "band_gap_eV": 2.48, "gap_is_direct": false, "least_direct_gap_eV": 2.73, "density_g_per_cm3": 4.31, "volume_Å3_per_atom": 10.7, "magnetic_order": "antiferromagnetic", "kind_of_order_is_decided_in_this_method": true, "net_moment_μB_per_formula_unit": 0.0, "dimensions_of_bonding": 3, "is_polar": true, "nearest_neighbours_Å": {"Si–N": 1.74, "Mn–N": 2.09}, "neighbours": {"Mn": "4 N (1 at 2.09, 2 at 2.11 and 1 at 2.12 Å), 8 Si at 3.04 to 3.23 Å and 4 Mn (2 at 3.07 and 2 at 3.11 Å) [MnN₄ tetrahedron, angles 104 to 121°]", "Si": "4 N (1 at 1.74 and 3 at 1.75 Å) [SiN₄ tetrahedron]", "N1": "2 Si at 1.74 and 1.75 Å (125° apart) and 2 Mn at 2.09 and 2.11 Å", "N2": "2 Si at 1.75 Å (123° apart) and 2 Mn at 2.11 and 2.12 Å"}, "shortest_distances_of_other_pairs_Å": {"Si–Si": 3.07}, "lowest_mixture_of_other_formulas": [{"formula": "Si3N4", "space_group": "P6_3/m", "share_of_atoms": 0.583, "formation_energy_eV_per_atom": -1.283, "structure_is_from": "the Materials Project"}, {"formula": "Mn3N2", "space_group": "I4/mmm", "share_of_atoms": 0.417, "formation_energy_eV_per_atom": -0.585, "structure_is_from": "the Materials Project"}], "energy_above_that_mixture_meV_per_atom": -48}, "measured": ["Measured at an unlisted temperature: a = 5.271 Å, b = 6.521 Å and c = 5.071 Å (Esmaeilzadeh et al., Chemistry of Materials 18, 2713, 2006; COD 4002378). The relaxed volume is 1.8% smaller. In the measured cell, the relaxed fractional coordinates put every atom within 0.03 Å of its measured place.", "The measured magnetic order is antiferromagnetic, in a slightly canted G-type pattern, at 1.5 K, by neutron diffraction, on a powder (Kautzsch et al., arXiv:2308.04558, 2023).", "The measured Néel temperature is 443 K, by magnetic susceptibility, on a polycrystal (Kautzsch et al., arXiv:2308.04558, 2023).", "A real order can be non-collinear, or repeat over a longer distance than any of the few arrangements that are calculated.", "Measured: band gap 3.5 eV (powder, diffuse reflectance).", "Measured: density 4.22 g/cm³ (β-NaFeO2 type, directly measured, not X-ray).", "Measured: volume 10.83 Å³/atom (diffraction).", "Measured: volume 10.89 Å³/atom (diffraction)."], "notes_on_the_results": {"notes": ["Through its 4 N, Mn shares corners with 4 Mn (Mn–N–Mn 94 to 95°) and 8 Si. Through its 4 N, Si shares corners with 8 Mn and 4 Si (Si–N–Si 123 to 125°).", "The formation energy is relative to antiferromagnetic δ-Mn (lower in r²SCAN than its usual form), diamond Si and N₂ molecules.", "The crystal lies 7 meV per atom above another structure of this formula, one from our own calculations in space group I-42d. That structure has a formation energy of −1.047 eV per atom and 10.6 Å³ per atom, and is listed with 8 atoms in its primitive cell. On its own mesh of k-points, that structure's gap is 2.4 eV in r²SCAN (a full calculation may find another magnetic order, and a gap that differs by about 1 eV).", "The relaxed crystal is itself among the listed phases, one from the Materials Project, and the Materials Project or the COD lists a sample in its space group.", "The band gap is indirect, from the zone-boundary point k = (0, 0.5, 0.5) to a point near k = (0.36, 0, 0). The least direct gap lies at a point near k = (0.2, 0.5, 0.5). Here k is in the reciprocal axes of the conventional cell.", "Without a U, the gap in r²SCAN of a compound with moments on an open d shell can be several times too narrow."]}, "run_times": {"relaxation_and_ground_state": ["r²SCAN single point, 8 runs (16 atoms, spin-polarised): from 7 s (54 k-points, light settings) to 22 s (72 k-points) on 4 vCPUs (AMD EPYC), summing to 1.9 min.", "r²SCAN single point, 9 runs (spin-polarised): from 6 s (32 atoms, 3×3×3 k-mesh, light settings) to 11 s (16 atoms, 200 k-points) on 16 vCPUs (AMD EPYC), summing to 83 s.", "r²SCAN relaxation, 2 runs (16 atoms, spin-polarised, 5 steps): 11 s (72 k-points) and 12 s (54 k-points) on 16 vCPUs (AMD EPYC).", "r²SCAN single point with band energies, 2 runs (16 atoms, 200 k-points, spin-polarised): 19 s (bands at 39 k-points) and 31 s (bands at 130 k-points) on 16 vCPUs (AMD EPYC).", "Together these used 49 vCPU-minutes."]}}